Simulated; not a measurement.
{"formula": "CaMgGa", "space_group": "Pmmn", "property": "optical response and colour of a metal", "method": {"name": "r²SCAN", "program": "dft", "known_error": "In our tests on 21 metals, its reflectance near 633 nm missed the measured one by 4 percentage points in the median, but by 19 to 28 in copper, TiN and AuAl₂, and in an earlier test by 38 in VN."}, "notes": ["The spectrum is that of independent particles, without local fields or spin–orbit coupling. The free electrons' damping isn't calculated, but taken as 0.1 eV. The transitions between bands are smeared by 0.1 eV, and their lifetimes, which would smooth peaks and dips, are left out.", "A reflectance is a flat surface's at normal incidence, and the colour is that of its mirror reflection in daylight. They and ε are means over polarisations. The film is free-standing and has that mean ε, and the sunlight is AM1.5G. The sphere is far smaller than the wavelength, and a value for a range is a mean over photon energy.", "The lowest plasmon is taken as the first energy at which ε₁ rises through zero with an ε₂ under 2, or under 5 if that zero is sharp. The strongest peak of energy loss can lie far higher. Over 8 eV ε₁ often grazes zero, so the plasmon can be many eV wide, and another zero could have counted. Its energy hasn't been tested against measurement."], "structure": {"origin_choice": 2, "cell": {"a": 4.127, "b": 4.496, "c": 7.955}, "sites": [["Ca", "2a", 0.25, 0.25, 0.1507], ["Mg", "2b", 0.25, 0.75, 0.506], ["Ga", "2a", 0.25, 0.25, 0.7409]], "relaxed_in": "r²SCAN", "starting_structure": "a calculated one from the Alexandria database"}, "values": {"unscreened_plasma_energy_of_free_electrons_eV": 4.21, "least_unscreened_plasma_energy_over_polarisations_eV": 1.59, "polarisation_of_plasmon_and_onset": "along a", "lowest_plasmon_eV": 11.79, "interband_onset_eV": null, "reflectance_percent": {"450 nm": 58, "550 nm": 72, "633 nm": 68, "650 nm": 66}, "permittivity_at_633_nm": {"ε1": -12, "ε2": 29}, "interband_ε2": {"0.5 eV": 39, "0.75 eV": 18, "1 eV": 17, "1.25 eV": 29, "1.5 eV": 28, "2 eV": 26, "3 eV": 7.9, "5 eV": 4.3}, "plasmonic_quality_−ε1/ε2_at_633_nm": 0.42, "colour_CIELAB": {"L*": 87, "a*": -4, "b*": 10, "C*": 11}, "sunlight_absorbed_by_an_opaque_piece_percent": 36, "daylight_through_a_10_nm_film_percent": 25, "width_of_hyperbolic_range_eV": 0.45, "absorption_of_a_small_sphere_in_water_um2_per_um3": {"400 to 700 nm": 22, "700 to 1350 nm": 4.7}, "mean_interband_ε2_from_800_to_2500_nm": 25}, "ground_state": {"method": "r²SCAN", "program": "dft", "energy_above_hull_meV_per_atom": 0, "magnetic_order": "none"}, "notes_on_the_results": {"notes": ["The free electrons' plasma energy is 4.21 eV (5.9 along a, 4.0 along b and 1.6 along c). The plasmon is given for light polarised along a, where the crystal conducts best. With the transitions between bands, the lowest plasmon lies at 11.79 eV, where that polarisation's ε₁ rises through zero and ε₂, with the free electrons' part, is 0.21.", "Up to 8 eV, the mean ε₂ of the transitions between bands has a local peak of 31 at 1.8 eV. For light polarised along a, the ε₂ of the transitions between bands is already over 1 at 0.3 eV, the lowest energy that is looked at, so no onset is given. A clear window, in which it stays under 1 just above the plasmon, is looked for only where the plasmon lies under 5 eV.", "At 633 nm, depending on the polarisation, it reflects 71% along a, 66% along b and 68% along c, a contrast of 5 points.", "The absorption of a small sphere of it in water has no strong, clear peak between 0.5 and 5 eV, but rises to 127 μm² per μm³ by 5 eV. The sphere's plasmon needs ε₁ near −3.5 and a small ε₂.", "From 0.64 eV to 1.09 eV the crystal is hyperbolic: ε₁ is negative for one polarisation and positive for another, and in both larger in size than ε₂. The loss matters least at 0.92 eV, where ε is −36 + 17i along a, −1.7 + 16i along b and 31 + 21i along c. Its lower end is set by the positive ε₁, and just beyond it ε is 21 + 22i along c. Its upper end is set by the positive ε₁, and just beyond it ε is 33 + 34i along c."]}, "run_times": {"this_property": ["r²SCAN single point with independent-particle optics (6 atoms, 392 k-points, 196-point k-mesh for the optics, 86 bands, k·p interpolation between the k-points): 59 s on 4 vCPUs (AMD EPYC)."]}}